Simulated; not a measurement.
{"formula": "Sc7NCl12", "space_group": "R-3", "property": "lattice thermal conductivity", "of": {"temperature_K": 300}, "method": {"name": "harmonic phonons by finite displacements in r²SCAN", "program": "Our DFT code for the forces and phonopy 4.13 for the interpolation, with our own scripts for the force constants and sums", "known_error": "In our tests of r²SCAN, 11 of 136 crystals with a measured structure had an imaginary mode, and in 7 crystals whose lowest mode was at 20i to 73i cm⁻¹, VASP's lay within 9 cm⁻¹ of it."}, "notes": ["The electrons are smeared by 0.15 eV, which weakens any anomaly that comes from the Fermi surface.", "The k-points can move a metal's low modes far: in our tests a denser mesh raised one by half in one metal, and made a large imaginary one real in another.", "The spectrum is that of this magnetic state, and weak moments that the real metal lacks could hide an instability.", "Wavevectors q are in the reciprocal axes of the conventional cell. After ≡ comes the shortest equivalent one.", "The remaining notes are on the crystal's structure and ground state.", "Without a U, r²SCAN can turn an insulating oxide or halide with moments into a metal.", "r²SCAN can give a metal moments that are too large, or that the real one lacks, and can choose the wrong order."], "caution": "Some of these results are doubtful; see the notes after them.", "structure": {"cell": {"a": 12.966, "c": 8.782}, "sites": [["Sc", "3a", 0, 0, 0], ["Sc", "18f", 0.0432, 0.1581, 0.3574], ["N", "3b", 0, 0, 0.5], ["Cl", "18f", 0.0242, 0.5859, 0.1625], ["Cl", "18f", 0.0499, 0.1786, 0.8313]], "relaxed_in": "r²SCAN", "starting_structure": "a calculated one from the Materials Project"}, "values": {"conductivity_W_per_m_K": null}, "ground_state": {"method": "r²SCAN", "program": "our DFT code", "energy_above_hull_meV_per_atom": 0, "magnetic_order": "ferrimagnetic"}, "notes_on_the_results": {"notes": ["No conductivity was calculated, since the Boltzmann equation needs every phonon to be real.", "The imaginary modes weren't calculated again with more k-points, although too few can make one where the bands are steep.", "There are imaginary modes at 2 of the 4 wavevectors that were calculated. The lowest calculated mode is 115i cm⁻¹ at q = (0, 1/2, 1) ≡ (1/2, 1/2, 0). It has 70% of its kinetic energy on Sc and 29% on Cl. Sc moves furthest. So in r²SCAN the crystal would distort at 0 K, but that functional can invent such a mode in a magnetic metal. In our test it gave a stable ferromagnet (hcp Co) a mode of about 250i cm⁻¹ in two codes, where PBEsol has a real one at 266 cm⁻¹."]}, "run_times": {"this_property": ["Our DFT code, r²SCAN single point, 97 runs (spin-polarised): from 22 s (20 atoms, 128 k-points) to 3.9 min (40 atoms, 64 k-points) on 16 vCPUs, summing to 3.5 h.", "phonopy, phonon spectrum and thermal properties from given force constants (20 atoms): 2 s on 4 vCPUs (Intel Xeon).", "phonopy, phonon density of states from given force constants (20 atoms): 1 s on 4 vCPUs (Intel Xeon).", "Together these used 56 vCPU-hours."]}}